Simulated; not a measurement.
{"formula": "BaTiRuO6", "space_group": "P312", "property": "effective masses", "method": {"name": "r²SCAN without spin–orbit coupling or phonons, as the bare bands' conductivity masses, averaged over each edge's carriers at 300 K", "program": "The DFT code and BoltzTraP2 26.3.1", "known_error": "We have no test on magnets or on bands as narrow as its electrons' and holes', whose masses depend strongly on the functional, and whose real carriers often hop as small polarons."}, "notes": ["A carrier's mass is the harmonic mean over directions.", "The distance to the next band is the least at one k-point, among the states within 0.1 eV of the edge.", "The masses are averaged over magnetic domains.", "The moments are held in their order, which a real crystal may have lost at 300 K. Another order, even of nearly the same energy, can halve or double a heavy mass.", "Values are capped at 50 mₑ. A heavier mass is only rough, and the interpolation's noise can make it far too light.", "The remaining notes are on the crystal's structure and ground state.", "r²SCAN can choose the wrong magnetic order, or give one to a crystal that really has none."], "caution": "Some of these results are doubtful; see the notes after them.", "structure": {"cell": {"a": 5.189, "c": 5.679}, "sites": [["Ba", "1a", 0, 0, 0], ["Ti", "1d", "1/3", "2/3", 0.5], ["Ru", "1f", "2/3", "1/3", 0.5], ["O", "6l", 0.4037, 0.0063, 0.6947]], "relaxed_in": "r²SCAN", "starting_structure": "a calculated one from the Alexandria database"}, "values": {"electron_mass_mₑ": 5.6, "electron_masses_by_direction_mₑ": {"in the ab plane": 3.9, "along c": "over 50"}, "electron_density_of_states_mass_mₑ": 8.5, "effective_density_of_conduction_states_at_300_K_per_cm3": 6.2e+20, "distance_to_the_next_conduction_band_of_its_spin_eV": 0.46, "hole_mass_mₑ": 3.4, "hole_masses_by_direction_mₑ": {"in the ab plane": 2.3, "along c": "over 50"}, "hole_density_of_states_mass_mₑ": 5.9, "effective_density_of_valence_states_at_300_K_per_cm3": 3.6e+20, "distance_to_the_next_valence_band_of_its_spin_eV": 0.24}, "ground_state": {"method": "r²SCAN", "program": "dft", "energy_above_hull_meV_per_atom": 62, "magnetic_order": "antiferromagnetic", "kind_of_order_is_decided_in_this_method": false}, "notes_on_the_results": {"notes": ["Electrons: 3.85 mₑ in the ab plane and 66 along c, with a harmonic mean of 5.62. Their density-of-states mass, with all bands and valleys, is 8.48 mₑ. At the edge's own wavevector, the next band of its spin lies 0.70 eV higher. Among the states within 0.1 eV of the edge, that vertical distance falls to about 0.46 eV.", "Holes: 2.30 mₑ in the ab plane and 150 along c, with a harmonic mean of 3.42. Their density-of-states mass, with all bands and valleys, is 5.94 mₑ. At the edge's own wavevector, the next band of its spin lies 0.35 eV lower. Among the states within 0.1 eV of the edge, that vertical distance falls to about 0.24 eV.", "The gap of these bands, 0.42 eV, is well under HSE06's, 1.60, but HSE06 can overstate the gaps of such compounds, so either may be the nearer.", "The real crystal may be a metal, without these band edges.", "The magnetic cell is twice as large as the crystal's primitive cell. That folds the bands, so the next band can be the same one, brought from another wavevector.", "The remaining notes are on the crystal's structure and ground state.", "The magnetic order is undecided, since the lowest states are too close to rank with confidence.", "A distortion to a lower symmetry strains the crystal by up to 2.6% and shifts atoms by up to 0.06 Å, which is averaged out in the structure that is given.", "Without a U, the gap in r²SCAN of a compound with moments on an open d shell can be several times too narrow.", "The ground state leaves out spin–orbit coupling, which is strong on Ru, and can change or remove the moments, and with them the order and any gap."]}, "run_times": {"this_property": ["r²SCAN single point with band energies, 5 runs (18 atoms, 147 k-points, spin-polarised): from 43 s (bands at 134 k-points) to 1.7 min (bands at 320 k-points) on 16 vCPUs (AMD EPYC), summing to 6.1 min.", "BoltzTraP2, band interpolation and Boltzmann transport (18 atoms, 8 bands, 452 irreducible k-points): 9 s on 4 vCPUs (AMD EPYC).", "Together these used 98 vCPU-minutes."]}}